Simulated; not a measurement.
{"property": "hyperfine couplings of a paramagnetic defect, as ESR and ENDOR would see them", "host": "wurtzite AlN", "formula": "AlN", "defect": "Sc on a site of Al next to a vacancy of Al", "symbol": "Sc_Al–v_Al", "charge": -2, "spin_S": "1/2", "method": "Every coupling is calculated by DFT, and not measured, in the plane-wave PAW program VASP 6.6.1 (a patched build), with the tensors as in Szász, Hornos, Marsman and Gali (Phys. Rev. B 88, 075202). Each is under its method's name: the screened hybrid HSE06; DD-PBE0, an unscreened hybrid with a share of 1/ε∞ = 0.236 of exact exchange (with ε∞ from r²SCAN in our DFT code); the meta-GGA r²SCAN; or the GGA PBEsol. With less exact exchange a trapped carrier tends to spread further. The cell has 160 sites, on r²SCAN's lattice from our DFT code, with the Γ point alone, a cutoff of 400 eV and the PAW files Al_GW, N and Sc_sv. The starting structure and the spin came from an earlier search over sites, shapes and spins, in r²SCAN and HSE06 in our DFT code. HSE06 relaxed it at that spin, aiming at forces under 0.05 eV/Å. Each method was then made self-consistent at that one structure and spin, from HSE06's orbitals. To show the one k-point's error, which is probably smaller in the hybrids, PBEsol was also run on a 2×2×2 Monkhorst–Pack mesh. The contact term includes VASP's perturbative term for the core's polarisation at N and Sc, which VASP finds with a GGA's potential in every method. It leaves out the frozen core's polarisation at Al. The calculation is scalar-relativistic, with no spin–orbit coupling, and so has no g shift and no orbital term. It has no vibrations either. Nuclear spins, moments and abundances are from EasySpin's table, after Stone (IAEA INDC(NDS)-0658 and 0650).", "lab_check": "For nuclei other than transition-metal guests' own, the method passed its check against 73 measured couplings of 45 centres: HSE06's median error in a coupling's size was 7%, with 65 within 30%. DD-PBE0's was 7%, r²SCAN's 10% and PBEsol's 19%. HSE06's median error in 16 measured quadrupole couplings' sizes was 8%, and 58 of 71 centres had the point group of their source's model. Signs weren't checked, and many of the measured values were read from abstracts or from others' tables. Another 8 measured centres have no finished calculation.", "known_error": "In tests in HSE06 on a few centres, the largest coupling of the atom with the most spin changed by up to 7% in a cell twice as large (5 centres, in SiC, AlN, Si₃N₄ and HfO₂), by up to 3% with a higher cutoff and finer grids (9 centres), and by under 1% when relaxed further (10). In the first two of those tests, weaker couplings changed by up to 11% and 6%. All of those were at the Γ point. For five more centres in smaller cells of InGaZnO₄, In₂O₃ and ZnO, three of them at a mean-value point, the higher cutoff and finer grids changed none by over 4%. In narrower gaps the spin reaches further, and the errors are larger: for Se⁺ in Si, in PBEsol, 512 sites on a mesh changed the nearest Si's coupling by about 20%, and a weaker one by over a factor of two. Each PAW file was tested on a few small radicals or free ions, against all-electron X2C in PySCF in the same functional, with the coupling's operator by our own code. Each isotope below has VASP's error in a for the worst test with s-like spin, and for the worst with pure p or d spin, whose a comes from polarisation alone, where there was such a test. Those errors are percentages of the all-electron HSE06 value, and a positive one lies on the side away from zero. With p or d spin, much of r²SCAN's and PBEsol's difference from HSE06 in a is this error in the core's treatment, so b and the atoms' spins compare the functionals more fairly. The field gradients weren't tested in that way. Quadrupole couplings of B, Zn, Ga, Ge and In may be somewhat off. Searching 61 defects again, with three times the random moves, found a lower state at 7 of their 183 stable charges (4%).", "definitions": "Couplings are for H = S·A·I, with the state's whole spin S, and include the sign of the isotope's magnetic moment. The isotropic part a is the contact term. The axial part b is half of the dipolar principal value of largest size, so an axial tensor has a + 2b along its axis and a − b across it. At g = 2, 28.0 MHz splits a line by 1 mT. Vzz is the electric field gradient's principal value of largest size, and η is |Vxx − Vyy|/|Vzz|. In the methods other than HSE06, b and Vzz are from the principal values whose axes lie nearest to HSE06's. An atom's spin is the net spin, in electrons, of all the space that is nearer to it than to any other atom, so a vacancy's is shared among its neighbours. The parts by angular momentum are those within its PAW sphere, which misses much of a diffuse orbital and can take in some of a neighbour's. Places are in Å from the defect's middle. They and the axes are in the Cartesian frame of the primitive cell below. A small v is a vacancy.", "notes": ["The quadrupole coupling of Al may be somewhat too small, through its PAW file."], "structure_in_HSE06": {"in_words": "One Sc lies 0.30 Å from a 4-fold site of Al, with 5 N at 1.93 to 2.72 Å. A 4-fold site of Al is empty, 2.80 Å from the Sc.", "atoms_as_element_x_y_z_spin": ["Sc -0.75 -0.43 1.10 0.00", "N 0.92 0.55 1.09 0.02", "N -0.99 -0.56 -1.61 0.01", "N 2.45 -0.55 -1.73 0.02", "N -2.53 0.55 0.75 0.00", "N -0.79 -2.47 0.74 0.00", "N 0.75 2.49 -1.77 0.83", "N -0.83 -0.48 3.32 0.00"]}, "spin_on_all_atoms_by_element": {"HSE06": {"Al": 0.01, "N": 0.99, "Sc": 0.0}, "DD-PBE0": {"Al": 0.01, "N": 0.99, "Sc": 0.0}, "r²SCAN": {"Al": 0.0, "N": 0.99, "Sc": 0.0}, "PBEsol": {"Al": 0.03, "N": 0.97, "Sc": 0.0}, "PBEsol on the mesh": {"Al": 0.03, "N": 0.97, "Sc": 0.0}}, "isotopes": {"⁴⁵Sc": {"I": "7/2", "γ/2π_MHz/T": 10.359, "Q_barn": -0.22, "natural_abundance_percent": 100.0, "tests_on_radicals": {"with pure d spin": {"all_electron_a_in_HSE06_MHz": -230, "VASP's_error_percent": {"HSE06": 3, "r²SCAN": -24, "PBEsol": 4}}, "with s-like spin": {"all_electron_a_in_HSE06_MHz": 1569, "VASP's_error_percent": {"HSE06": -4, "r²SCAN": 1, "PBEsol": -4}}, "VASP's_error_in_b_in_HSE06_percent": 13}}, "¹⁴N": {"I": "1", "γ/2π_MHz/T": 3.078, "Q_barn": 0.02044, "natural_abundance_percent": 99.632, "tests_on_radicals": {"with s-like spin": {"all_electron_a_in_HSE06_MHz": 127, "VASP's_error_percent": {"HSE06": 2, "r²SCAN": 13, "PBEsol": 5}}, "with pure p spin": {"all_electron_a_in_HSE06_MHz": 26.2, "VASP's_error_percent": {"HSE06": 6, "r²SCAN": 67, "PBEsol": 22}}, "VASP's_error_in_b_in_HSE06_percent": 3}}, "²⁷Al": {"I": "5/2", "γ/2π_MHz/T": 11.103, "Q_barn": 0.1466, "natural_abundance_percent": 100.0, "tests_on_radicals": {"with s-like spin": {"all_electron_a_in_HSE06_MHz": 640, "VASP's_error_percent": {"HSE06": -1, "r²SCAN": -5, "PBEsol": 0}}, "with pure p spin": {"all_electron_a_in_HSE06_MHz": -118, "VASP's_error_percent": {"HSE06": 4, "r²SCAN": 11, "PBEsol": -4}}, "VASP's_error_in_b_in_HSE06_percent": 0}}}, "about_the_shells": "No symmetry was imposed on the runs. The approximate point group has those of the crystal's operations that keep the nearby atoms within 0.07 Å (0.2 Å in a flexible network, if its bonds match), and the main spins and their couplings within 15%, in HSE06 or on a mesh if one was run. Spins and tensors are averaged over it, since the supercell and its k-point often have less symmetry than the defect. Where they split like nuclei by more than that, the group found is too low. A shell is the nuclei of one element that lie about as far from the defect's middle and whose principal values match within about 5% of the largest, by symmetry or by chance. Its values are their mean, and its place, neighbours and axis are those of one of them. Only the defect's own atoms, those with the most spin and the most strongly coupled are given, and none that lies nearly as close to the defect's image in the next cell. The values are for one frozen structure, whose spin can be gathered on fewer atoms than ESR finds. A real centre that hops or tunnels between like distortions shows their average, and one on another of the host's sites may differ.", "approximate_point_group": "C1", "shells": [{"nucleus": "⁴⁵Sc", "count": 1, "role": "the defect's own", "place_Å": "-0.75 -0.43 1.10", "from_the_nearest_atom_with_the_most_spin_Å": 4.36, "neighbours": "5 N at 1.93 to 2.72 Å", "spin_on_each_atom": {"HSE06": 0.001, "DD-PBE0": 0.001, "r²SCAN": 0.001, "PBEsol": 0.002, "PBEsol on the mesh": 0.002}, "isotropic_a_MHz": {"HSE06": -0.42, "DD-PBE0": -0.4, "r²SCAN": -0.42, "PBEsol": -0.83, "PBEsol on the mesh": -0.62}, "core's_part_of_a_in_HSE06_MHz": -0.04, "axial_b_MHz": {"HSE06": -0.25, "DD-PBE0": -0.26, "r²SCAN": -0.33, "PBEsol": -0.36, "PBEsol on the mesh": -0.39}, "principal_values_in_HSE06_MHz": [-0.93, -0.4, 0.07], "quadrupole_coupling_eQVzz/h_MHz": {"HSE06": -31.9, "DD-PBE0": -32.0, "r²SCAN": -31.9, "PBEsol": -31.4, "PBEsol on the mesh": -31.7}, "η_in_HSE06": 0.86}, {"nucleus": "¹⁴N", "count": 1, "role": "the one with the most spin in HSE06", "place_Å": "0.75 2.49 -1.77", "neighbours": "3 Al at 1.87 to 1.89 Å", "spin_on_each_atom": {"HSE06": 0.83, "DD-PBE0": 0.827, "r²SCAN": 0.778, "PBEsol": 0.624, "PBEsol on the mesh": 0.629}, "spin_in_its_sphere_in_HSE06": {"s": 0.021, "p": 0.519}, "isotropic_a_MHz": {"HSE06": 29.8, "DD-PBE0": 29.2, "r²SCAN": 50.8, "PBEsol": 19.0, "PBEsol on the mesh": 19.5}, "core's_part_of_a_in_HSE06_MHz": -37.2, "axial_b_MHz": {"HSE06": 37.6, "DD-PBE0": 37.5, "r²SCAN": 35.9, "PBEsol": 28.0, "PBEsol on the mesh": 28.3}, "principal_values_in_HSE06_MHz": [105, -7.78, -7.65], "axis_of_b_in_HSE06": "-0.01 0.94 -0.33", "quadrupole_coupling_eQVzz/h_MHz": {"HSE06": 5.48, "DD-PBE0": 5.48, "r²SCAN": 5.11, "PBEsol": 3.88, "PBEsol on the mesh": 3.92}, "η_in_HSE06": 0.04}, {"nucleus": "²⁷Al", "count": 1, "place_Å": "-0.86 3.12 -1.06", "from_the_nearest_atom_with_the_most_spin_Å": 1.87, "neighbours": "4 N at 1.87 to 1.90 Å", "spin_on_each_atom": {"HSE06": 0.001, "DD-PBE0": 0.001, "r²SCAN": -0.001, "PBEsol": 0.003, "PBEsol on the mesh": 0.003}, "spin_in_its_sphere_in_HSE06": {"s": -0.003, "p": -0.005, "d": 0.005}, "isotropic_a_MHz": {"HSE06": -29.5, "DD-PBE0": -29.3, "r²SCAN": -29.4, "PBEsol": -21.7, "PBEsol on the mesh": -21.5}, "axial_b_MHz": {"HSE06": 1.24, "DD-PBE0": 1.24, "r²SCAN": 1.0, "PBEsol": 1.05, "PBEsol on the mesh": 1.03}, "principal_values_in_HSE06_MHz": [-31.0, -30.4, -27.0], "axis_of_b_in_HSE06": "0.88 -0.03 -0.47", "quadrupole_coupling_eQVzz/h_MHz": {"HSE06": 3.87, "DD-PBE0": 3.87, "r²SCAN": 3.7, "PBEsol": 3.77, "PBEsol on the mesh": 3.74}, "η_in_HSE06": 0.79}, {"nucleus": "²⁷Al", "count": 1, "place_Å": "2.35 3.13 -1.07", "from_the_nearest_atom_with_the_most_spin_Å": 1.87, "neighbours": "4 N at 1.87 to 1.90 Å", "spin_on_each_atom": {"HSE06": 0.0, "DD-PBE0": 0.0, "r²SCAN": -0.003, "PBEsol": 0.0, "PBEsol on the mesh": 0.001}, "spin_in_its_sphere_in_HSE06": {"s": -0.003, "p": -0.005, "d": 0.004}, "isotropic_a_MHz": {"HSE06": -29.3, "DD-PBE0": -29.1, "r²SCAN": -29.4, "PBEsol": -22.0, "PBEsol on the mesh": -22.0}, "axial_b_MHz": {"HSE06": 1.1, "DD-PBE0": 1.1, "r²SCAN": 0.81, "PBEsol": 0.74, "PBEsol on the mesh": 0.8}, "principal_values_in_HSE06_MHz": [-30.7, -30.2, -27.1], "axis_of_b_in_HSE06": "0.87 0.04 0.48", "quadrupole_coupling_eQVzz/h_MHz": {"HSE06": 4.0, "DD-PBE0": 4.0, "r²SCAN": 3.83, "PBEsol": 3.87, "PBEsol on the mesh": 3.84}, "η_in_HSE06": 0.74}, {"nucleus": "²⁷Al", "count": 1, "place_Å": "0.75 2.21 -3.63", "from_the_nearest_atom_with_the_most_spin_Å": 1.89, "neighbours": "4 N at 1.86 to 1.89 Å", "spin_on_each_atom": {"HSE06": 0.003, "DD-PBE0": 0.003, "r²SCAN": 0.001, "PBEsol": 0.004, "PBEsol on the mesh": 0.004}, "spin_in_its_sphere_in_HSE06": {"s": -0.003, "p": -0.005, "d": 0.005}, "isotropic_a_MHz": {"HSE06": -25.7, "DD-PBE0": -25.5, "r²SCAN": -25.6, "PBEsol": -18.6, "PBEsol on the mesh": -19.0}, "axial_b_MHz": {"HSE06": 1.28, "DD-PBE0": 1.28, "r²SCAN": 1.06, "PBEsol": 1.0, "PBEsol on the mesh": 0.97}, "principal_values_in_HSE06_MHz": [-27.2, -26.7, -23.1], "axis_of_b_in_HSE06": "-0.01 0.55 0.83", "quadrupole_coupling_eQVzz/h_MHz": {"HSE06": -4.51, "DD-PBE0": -4.52, "r²SCAN": -4.29, "PBEsol": -4.19, "PBEsol on the mesh": -4.24}, "η_in_HSE06": 0.89}, {"nucleus": "¹⁴N", "count": 1, "place_Å": "-0.81 4.92 -1.68", "from_the_nearest_atom_with_the_most_spin_Å": 2.89, "neighbours": "4 Al at 1.89 to 1.90 Å", "spin_on_each_atom": {"HSE06": 0.034, "DD-PBE0": 0.034, "r²SCAN": 0.037, "PBEsol": 0.039, "PBEsol on the mesh": 0.038}, "spin_in_its_sphere_in_HSE06": {"s": 0.002, "p": 0.025}, "isotropic_a_MHz": {"HSE06": 4.21, "DD-PBE0": 4.16, "r²SCAN": 4.89, "PBEsol": 3.11, "PBEsol on the mesh": 3.41}, "core's_part_of_a_in_HSE06_MHz": -1.81, "axial_b_MHz": {"HSE06": 2.01, "DD-PBE0": 2.02, "r²SCAN": 2.17, "PBEsol": 2.13, "PBEsol on the mesh": 2.04}, "principal_values_in_HSE06_MHz": [8.22, 2.2, 2.2], "axis_of_b_in_HSE06": "-0.55 0.84 0.02", "quadrupole_coupling_eQVzz/h_MHz": {"HSE06": -0.05, "DD-PBE0": -0.05, "r²SCAN": -0.05, "PBEsol": -0.06, "PBEsol on the mesh": -0.03}}, {"nucleus": "¹⁴N", "count": 1, "place_Å": "2.31 4.92 -1.69", "from_the_nearest_atom_with_the_most_spin_Å": 2.89, "neighbours": "4 Al at 1.88 to 1.90 Å", "spin_on_each_atom": {"HSE06": 0.032, "DD-PBE0": 0.032, "r²SCAN": 0.034, "PBEsol": 0.035, "PBEsol on the mesh": 0.034}, "spin_in_its_sphere_in_HSE06": {"s": 0.002, "p": 0.023}, "isotropic_a_MHz": {"HSE06": 4.01, "DD-PBE0": 3.97, "r²SCAN": 4.58, "PBEsol": 2.66, "PBEsol on the mesh": 2.92}, "core's_part_of_a_in_HSE06_MHz": -1.71, "axial_b_MHz": {"HSE06": 1.91, "DD-PBE0": 1.91, "r²SCAN": 2.04, "PBEsol": 1.9, "PBEsol on the mesh": 1.88}, "principal_values_in_HSE06_MHz": [7.83, 2.11, 2.11], "axis_of_b_in_HSE06": "0.55 0.83 0.02", "quadrupole_coupling_eQVzz/h_MHz": {"HSE06": 0.05, "DD-PBE0": 0.05, "r²SCAN": 0.05, "PBEsol": 0.03, "PBEsol on the mesh": 0.0}}, {"nucleus": "²⁷Al", "count": 1, "place_Å": "-2.37 5.81 -1.11", "from_the_nearest_atom_with_the_most_spin_Å": 4.6, "neighbours": "4 N at 1.88 to 1.90 Å", "spin_on_each_atom": {"HSE06": 0.004, "DD-PBE0": 0.004, "r²SCAN": 0.004, "PBEsol": 0.004, "PBEsol on the mesh": 0.004}, "spin_in_its_sphere_in_HSE06": {"s": 0.001, "p": 0.002, "d": 0.001}, "isotropic_a_MHz": {"HSE06": 5.34, "DD-PBE0": 5.49, "r²SCAN": 6.11, "PBEsol": 5.95, "PBEsol on the mesh": 5.56}, "axial_b_MHz": {"HSE06": 1.06, "DD-PBE0": 1.07, "r²SCAN": 1.14, "PBEsol": 1.15, "PBEsol on the mesh": 1.13}, "principal_values_in_HSE06_MHz": [7.46, 4.3, 4.26], "axis_of_b_in_HSE06": "0.83 -0.44 -0.35", "quadrupole_coupling_eQVzz/h_MHz": {"HSE06": 2.16, "DD-PBE0": 2.16, "r²SCAN": 2.14, "PBEsol": 2.15, "PBEsol on the mesh": 2.09}, "η_in_HSE06": 0.2}], "agreement_between_methods": {"about": "Each is against HSE06. The overlap is 1 − Σ|s − s′|/Σ(|s| + |s′|) over all atoms, and is 1 where their spins are the same. The counts and the mean are over the shells above that have a principal value of 5 MHz or more in HSE06, and the mean is of the changes' sizes, in the principal value whose axis lies nearest to that of HSE06's largest. DD-PBE0 has nearly HSE06's share of exact exchange in this host, so their agreement is little test.", "DD-PBE0": {"overlap_of_the_atoms'_spins": 1.0, "shells_with_the_same_sign_of_a": "7 of 7", "same_strongest_shell": true, "mean_change_in_the_largest_principal_value_percent": 1}, "r²SCAN": {"overlap_of_the_atoms'_spins": 0.94, "shells_with_the_same_sign_of_a": "7 of 7", "same_strongest_shell": true, "mean_change_in_the_largest_principal_value_percent": 8}, "PBEsol": {"overlap_of_the_atoms'_spins": 0.79, "shells_with_the_same_sign_of_a": "7 of 7", "same_strongest_shell": true, "mean_change_in_the_largest_principal_value_percent": 21}}, "host_crystal": {"space_group": "P6_3mc", "primitive_cell_Å": ["3.1071 0.0000 0.0000", "-1.5536 2.6908 0.0000", "0.0000 0.0000 4.9789"], "supercell_matrix": [[-4, 0, 0], [1, -2, 2], [2, 5, 0]], "nearest_image_Å": 12.4}, "run_times": ["a rough start in PBEsol or PBEsol+U, an HSE06 relaxation, and the couplings in HSE06 and then in the three other methods, and in PBEsol on a mesh, in VASP (159 atoms): 3,789 s on 16 vCPUs (AMD EPYC)."]}